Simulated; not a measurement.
{"formula": "SrCoOSe", "space_group": "P6_3mc", "property": "band gap", "method": {"name": "HSE06, without phonons or spin–orbit coupling", "program": "dft", "known_error": "In our tests on 44 magnetic insulators of 3d metals, HSE06 missed the measured gap, mostly an edge of absorption, by 0.7 eV on average, and was usually too wide."}, "notes": ["Whether the gap is direct is judged in the zone of the magnetic cell, which is 4 times as large as the crystal's primitive cell and folds its bands.", "Excitations within a partly filled d shell can absorb light far below this gap.", "The remaining notes are on the crystal's structure and ground state.", "r²SCAN can choose the wrong magnetic order, or give one to a crystal that really has none.", "r²SCAN puts the magnetic metals Cr, Fe and Co too low in energy beside many of their compounds, so this crystal's energy above the hull may be too high."], "caution": "The crystal's structure or ground state is in some doubt; see the notes after the results.", "values": {"band_gap_eV": 3.2, "gap_type": "indirect, but nearly direct", "least_direct_gap_eV": 3.22}, "structure": {"cell": {"a": 4.02, "c": 11.441}, "sites": [["Sr", "2b", "1/3", "2/3", 0], ["Co", "2a", 0, 0, 0.2243], ["O", "2a", 0, 0, 0.0633], ["Se", "2b", "1/3", "2/3", 0.2966]], "relaxed_in": "r²SCAN", "starting_structure": "a calculated one from the Alexandria database"}, "ground_state": {"method": "r²SCAN", "program": "dft", "energy_above_hull_meV_per_atom": 23, "band_gap_eV": 1.34, "magnetic_order": "antiferromagnetic"}, "notes_on_the_results": {"notes": ["The remaining notes are on the crystal's structure and ground state.", "A non-collinear magnetic order, of which none was calculated, is likely to be lower.", "In its magnetic order, a distortion shifts atoms by up to 0.01 Å, which is averaged out in the structure that is given."]}, "run_times": {"this_property": ["HSE06 single point with band energies (32 atoms, 18 k-points, bands at 7 k-points, spin-polarised): 4.0 min on 32 vCPUs (AMD EPYC)."]}}